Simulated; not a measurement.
{"formula": "K2Eu(CO3)2", "space_group": "R-3m", "property": "magnetocrystalline anisotropy and orbital moments", "method": {"name": "r²SCAN with spin–orbit coupling, by second variation with a local stand-in for r²SCAN's exchange–correlation kernel in the spins' response, and then self-consistently", "program": "dft", "known_error": "On insulators of Gd and Eu in our tests, the results that passed our checks missed the measured anisotropy by up to 0.4 meV for each such atom."}, "notes": ["These values belong to the calculated collinear order, which may well not be the real one, and another order would have others.", "The finest k-mesh has 864 points, with 97 empty bands and a smearing of 0.05 eV.", "The remaining notes are on the crystal's structure and ground state.", "r²SCAN can make the volume of a compound of divalent Eu 5% too small.", "r²SCAN puts europium's filled 4f states too high, so the real gap may be much wider than r²SCAN's.", "r²SCAN can choose the wrong magnetic order, or give one to a crystal that really has none."], "caution": "Some of these results are doubtful; see the notes after them.", "structure": {"cell": {"a": 5.457, "c": 18.963}, "sites": [["K", "6c", 0, 0, 0.204], ["Eu", "3a", 0, 0, 0], ["C", "6c", 0, 0, 0.4178], ["O", "18h", 0.1364, 0.8636, 0.582]], "relaxed_in": "r²SCAN", "starting_structure": "a calculated one, made by putting other elements into a structure from the Materials Project or the Crystallography Open Database and relaxing it with the learned potential PET-OMat"}, "values": {}, "ground_state": {"method": "r²SCAN", "program": "dft", "energy_above_hull_meV_per_atom": 10, "magnetic_order": "ferromagnetic", "kind_of_order_is_decided_in_this_method": false}, "notes_on_the_results": {"notes": ["None of the figures below is given as a value, since it is an oxide, a chalcogenide or a halide of Eu with under 0.5 eV of gap in r²SCAN, which is often false, as semilocal functionals put Eu's filled f levels too high, and then spoils the anisotropy.", "Spin–orbit coupling is added to the collinear state by second variation, and then self-consistently. In r²SCAN the spin moments within atomic spheres are Eu 6.73 μB. The net spin moment gives μ₀M = 0.50 T. Without spin–orbit coupling, and on a rough k-mesh, the gap is about 0.3 eV. With the coupling, the narrowest in the self-consistent runs is 0.13 eV.", "The spins come out lying in the plane at right angles to c. Along c they cost 0.81 meV per magnetic atom more, so K = −0.79 MJ/m³.", "Orbital moments within atomic spheres, in second variation, with the spins along c and then along a, and positive where parallel to the atom's spin: Eu −0.013 and −0.024 μB.", "The remaining notes are on the crystal's structure and ground state.", "The magnetic order is undecided, since the lowest states are too close to rank with confidence.", "The gap depends on the order: in r²SCAN and on the same k-points, another state, with opposed spins and no net moment, has a gap that is 0.09 eV wider."]}, "run_times": {"this_property": ["r²SCAN single point with force-theorem magnetic anisotropy (11 atoms, 108 k-points, spin-polarised): 70 s on 4 vCPUs (Intel Xeon).", "r²SCAN single point with force-theorem magnetic anisotropy (11 atoms, 108 k-points, 864-point k-mesh for the non-self-consistent bands, spin-polarised): 16 s on 16 vCPUs (AMD EPYC).", "pymatgen, Ewald sums of magnetic dipoles: 1 s on 4 vCPUs (Intel Xeon).", "r²SCAN+SOC single point, 2 runs (11 atoms, 864 k-points): 86 s to 5.2 min each on 16 vCPUs.", "Together these used 1.9 vCPU-hours."]}}